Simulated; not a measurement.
{"fragment": "CH2CHC(O)CHCCHC", "formula": "C7H5O", "face": "Ru(0001)", "about": "Part of a network of reactions for the thermal atomic layer deposition of Ru on itself. The slab was cut from the crystal at rev-vdW-DF2's lattice (a = 2.711, c = 4.276 Å), and is 6.4 Å thick, with its lowest 50% of atoms held. In rev-vdW-DF2's tests of this slab with Cl, CO and an adatom, a finer k-mesh than the energies' moved an energy of adsorption by up to 0.01 eV (0.5%), a wider cell (where the site was the same) by 0.01 eV (0.6%), and more held layers by 0.07 eV (3.3%), where the percentages are of those energies' mean size.", "method": "Plane-wave PAW DFT. rev-vdW-DF2 made the structures and vibrations, from starts that learned potentials proposed, and r²SCAN+rVV10, optB88-vdW and RPBE are single points on those structures. optB88-vdW is close kin to rev-vdW-DF2, so their agreement shows little, and RPBE has no dispersion, so it binds large fragments too weakly. A star marks what is adsorbed. Each fragment is alone in its cell on a clean face, where a film that grows is crowded and rough. Energies are electronic, with no zero-point energy unless they say so. The slab is Ru64, with its lowest 32 atoms held, in a cell of 1.02 nm² by 22.5 Å, with a dipole correction. Its k-mesh is 2×2 shifted for structures and 3×3 shifted for energies, which are extrapolated from a Gaussian smearing of 0.2 eV. Each energy had a search for lower electronic states. rev-vdW-DF2's also tested for a magnet, and the other methods have spin only where it found one. Free molecules and solids were relaxed in rev-vdW-DF2 too, in cells and meshes of their own, and each method has one cutoff for them and the slab. Atoms count as bonded within 1.22 times the sum of their covalent radii plus 0.1 Å, and hollows of different stacking aren't told apart. Wavenumbers are with the slab held still, so by the reduced mass the stretch of a bond to one of its atoms is too low, by up to about half where that atom is much the lighter.", "search": "The learned potential PET-MAD relaxed 64 starts, which were made by docking it at random sites. It then tried 32 changes to the lowest. Another learned potential relaxed 96 more starts. DFT relaxed 4 of the proposed structures.", "known_errors": ["Against 9 binding energies of H, O and small molecules on Ru, Rh and Ir, derived from measurements, the mean absolute error was 0.33 eV (29% of the mean size) in rev-vdW-DF2, 0.49 (43%) in r²SCAN+rVV10, 0.33 (29%) in optB88-vdW and 0.29 (25%) in RPBE. In rev-vdW-DF2, all of them were too strong. RPBE's error is mostly that of NH₃ and two alkanes, which it binds too weakly or not at all. In rev-vdW-DF2, 7 differences between them of over 0.2 eV (0.61 on average) were 25% off, and 100% had the right sign. So rev-vdW-DF2 missed our pass mark (0.2 eV and 25%, with differences under 50% off and 85% right in sign). Trends between faces are barely tested. No measured case had a halogen, a precursor or a large ligand, or was on Mo or a compound.", "A random 75 early fragments were searched again, about three times as hard and from another seed. In rev-vdW-DF2 that found a state over 0.1 eV lower (3% of a mean formation energy) in 6 of them, by at most 0.8 eV. The larger ones among them had had about 50 to 65 starts on PET-MAD, where later ones have 112."], "first_starts_that_became_something_else_on_PET-MAD": {"[CH2][CH][C]([O])[CH]1[C]2[CH][C]21*": 1, "cyclo[C(CHC)CH2CHC(O)CH]*": 1, "CH2CHCCHCCHC* + O*": 1}, "formation_energy_eV": {"reaction": "7 CH4(g) + H2O(g) → CH2CHC(O)CHCCHC* + 12.5 H2(g)", "rev-vdW-DF2": 5.88, "r²SCAN+rVV10": 6.52, "optB88-vdW": 6.1, "RPBE": 8.97, "range": "3.09 eV, 45% of their mean size (0.64 eV without RPBE)", "signs": "agree"}, "in_rev-vdW-DF2": {"bonded": "C to 3 Ru (×2); C to 1 Ru (×4); O to 1 Ru; C to 2 Ru", "bonds_to_the_slab_Å": {"C1–Ru(s)": [2.0, 2.04, 2.08], "C2–Ru(s)": [2.18], "C4–Ru(s)": [2.1, 2.31, 2.51], "C5–Ru(s)": [2.18], "C7–Ru(s)": [2.51], "O8–Ru(s)": [2.05], "C9–Ru(s)": [2.16], "C11–Ru(s)": [2.23, 2.45]}, "own_bonds_Å": {"C1–C2": 1.45, "C2–C4": 1.45, "C4–C5": 1.47, "C5–C7": 1.45, "C7–O8": 1.32, "C7–C9": 1.48, "C9–C11": 1.44}, "bader_charge_e": -1.48, "bader_charges_e": {"C1": -0.51, "C2": -0.09, "C4": -0.25, "C5": -0.13, "C7": 0.63, "O8": -1.04, "C9": -0.11, "C11": -0.22}, "work_function_eV": {"clean": 5.3, "with_it": 4.68}, "d_band_centre_of_the_bonded_atoms_when_clean_eV": -1.46, "largest_move_of_a_slab_atom_Å": 0.14, "wavenumbers_cm-1": "130 154 200 285 309 331 340 391 432 450 467 491 510 520 534 596 641 723 786 809 825 854 984 1004 1054 1103 1115 1124 1165 1248 1272 1318 1338 1359 2631 2991 2992 3005 3055", "poses_and_their_eV_above_it_on_the_structures_mesh": [["C to 3 Ru (×2); C to 1 Ru (×4); O to 1 Ru; C to 2 Ru", 0.0], ["C to 3 Ru (×2); C to 1 Ru (×4); O to 1 Ru; C to 2 Ru", 0.14], ["C to 3 Ru (×2); C to 1 Ru (×4); O to 1 Ru", 0.2], ["C to 3 Ru (×2); C to 1 Ru (×4); O to 1 Ru; C to 2 Ru", 0.34]], "structure_Å": "C1 0.00 0.00 1.28; C2 0.28 1.17 2.08; H3 -0.40 1.48 2.89; C4 1.37 2.04 1.68; C5 1.38 3.44 2.13; H6 0.53 3.80 2.73; C7 2.56 4.28 2.09; O8 3.77 3.77 2.05; C9 2.50 5.75 2.22; H10 3.34 6.19 2.78; C11 1.34 6.56 1.96; H12 1.31 7.55 2.43; H13 0.33 6.05 2.04; Ru(s) -1.48 -0.78 0.11; Ru(s) -0.14 1.62 -0.02; Ru(s) 1.35 -0.84 0.06; Ru(s) 2.61 1.53 0.06; Ru(s) 1.23 3.90 -0.01; Ru(s) 3.99 3.88 0.01; Ru(s) 2.59 6.29 0.13; Ru(s) -0.12 6.27 0.01"}, "run_times": ["a search for a fragment's poses with the learned potential PET-MAD (77 atoms): 201 s on 16 vCPUs (AMD EPYC).", "relaxations with a learned potential, and not DFT (77 atoms): 15 s on one shared H100.", "rev-vdW-DF2 relaxation of a slab, 5 runs (64 to 77 atoms): 29 to 83 s each on 16 vCPUs (AMD EPYC).", "rev-vdW-DF2 single point on a slab, with a search for lower electronic states, 3 runs (64 to 77 atoms): 16 to 310 s each on 16 vCPUs (AMD EPYC).", "r²SCAN+rVV10 single point on a slab, with a search for lower electronic states, 2 runs (64 to 77 atoms): 130 to 150 s each on 16 vCPUs (AMD EPYC).", "optB88-vdW single point on a slab, with a search for lower electronic states, 2 runs (64 to 77 atoms): 32 to 58 s each on 16 vCPUs (AMD EPYC).", "RPBE single point on a slab, with a search for lower electronic states, 2 runs (64 to 77 atoms): 24 to 41 s each on 16 vCPUs (AMD EPYC).", "rev-vdW-DF2 force constants of an adsorbate by finite differences in the DFT code, 3 runs (77 atoms): 295 to 478 s each on 16 vCPUs (AMD EPYC)."]}